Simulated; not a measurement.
{"material": "amorphous LaTaO₄ on GaN", "family": "amorphous insulators on GaN and silicon carbide", "design": {"channel": "GaN", "host": "Ta", "guest": "La", "share": 0.5, "nitrogen": 0}, "what": "one periodic stack of amorphous LaTaO₄ and GaN(0001), with two interfaces", "formula": "Ga120La17Ta17H18N120O77", "method": "Quenched from the melt with the learned potential PET-MAD, and partly relaxed in r²SCAN with the channel's inner planes held. The barriers use this stack's line-up, HSE06 edges for the channel, and dielectric-dependent PBE0 edges for the vibrating glass. The channel is two mirrored halves, whose backs are capped with hydrogen and face each other across a gap.", "check_against_measurements": {"summary": "Barriers for holes were compared with 18 photoemission values from three groups, mostly of simple oxides on GaN. A change of insulator within one group's values was 0.63 eV off, against 1.03 eV for predicting no change, but among the metal oxides alone it was hardly better than predicting no change. Barriers for electrons failed the same check (1.6 eV off, no better than no change), and oxynitrides, the interface's own dipole and the other properties are unchecked.", "properties": {"barrier for holes": {"bar": "missed, with an error in a change of 0.63 eV, where 0.5 was allowed and predicting no change gives 1.03", "least_change_taken_as_resolved": "0.65 eV"}}, "failed": {"barrier for electrons": "an error in a change of 1.63 eV, against a bar of 0.50 and 1.60 for predicting no change"}}, "known_limit": "Against 12 measured cases on GaN and SiC, ten of this method's conduction edges were within about 0.8 eV, as often high as low. MgO's was about 3 eV too low, and that of an oxide of Al and Ti 1.5 eV too high. So a change in the barrier for electrons between insulators was no better than predicting none.", "caveats": ["By our own rule, a cell is partly crystallised if its cations' strongest Bragg peak is over half a perfect crystal's. Glassy ones have 0.15 to 0.4 of it, and some lie between.", "The hybrid's gaps of these glasses can miss those of real films by about 2 eV either way. Silica's is 9.9 eV against a measured 8.9 (Afanas'ev and Stesmans, 2000), and MgO's barriers on GaN are 2.3 eV for holes and 0.1 for electrons, against a measured 1.2 and 2.8 (Supardan and colleagues, 2019)."], "against_photoemission": "This very pair wasn't compared. In the check's La₂O₃ on GaN, the barrier for holes is 0.97 eV below one group's measured value. In the check's Ta₂O₅ on GaN, the insulator's conduction edge over the channel's valence edge is 0.78 eV above one group's measured value, and the barrier for holes is 0.44 eV above one group's measured value. This design may miss by another amount.", "quench_ps": 13.8, "partly_crystallised": false, "strongest_bragg_peak_of_the_cations": 0.261, "barriers_ev": {"electrons": 1.499, "holes": 1.145}, "r2scan_gap_at_one_k_point_ev": 2.363, "largest_force_left_ev_angstrom": 0.119, "structure_from_learned_potential": {"lattice_angstrom": [[9.567, 5.524, 0.0], [-9.567, 5.524, 0.0], [0.0, 0.0, 47.054]], "sites_fractional": [["Ga", 0.0017, 0.4988, 0.5958], ["Ga", 0.1642, 0.8317, 0.5969], ["Ga", 0.9808, 0.9862, 0.5957], ["Ga", 0.1686, 0.3355, 0.5969], ["Ga", 0.3338, 0.6701, 0.5933], ["Ga", 0.3311, 0.1586, 0.6006], ["Ga", 0.4968, 0.4992, 0.5952], ["Ga", 0.6877, 0.8434, 0.5932], ["Ga", 0.5041, 0.9996, 0.5968], ["Ga", 0.6655, 0.3303, 0.5979], ["Ga", 0.8378, 0.6614, 0.5942], ["Ga", 0.8352, 0.1709, 0.5963], ["N", 0.1646, 0.6665, 0.5819], ["N", 0.3359, 0.9977, 0.5836], ["N", 0.1611, 0.1596, 0.5865], ["N", 0.3325, 0.4999, 0.5816], ["N", 0.51, 0.8351, 0.5833], ["N", 0.4969, 0.3303, 0.5847], ["N", 0.6677, 0.6638, 0.5827], ["N", 0.8369, 0.014, 0.5789], ["N", 0.6668, 0.1673, 0.583], ["N", 0.8318, 0.4923, 0.5817], ["N", 0.999, 0.8315, 0.5817], ["N", 0.0031, 0.3335, 0.5828], ["Ga", 0.1653, 0.6667, 0.5408], ["Ga", 0.3337, 0.0001, 0.5419], ["Ga", 0.1663, 0.1656, 0.5427], ["Ga", 0.3329, 0.4995, 0.5405], ["Ga", 0.5017, 0.8346, 0.5411], ["Ga", 0.4997, 0.332, 0.5422], ["Ga", 0.6666, 0.6657, 0.5408], ["Ga", 0.8343, 0.0025, 0.5391], ["Ga", 0.667, 0.167, 0.5414], ["Ga", 0.8328, 0.498, 0.5408], ["Ga", 0.0004, 0.8333, 0.5407], ["Ga", 0.0003, 0.333, 0.5413], ["N", 0.0, 0.5, 0.5275], ["N", 0.1667, 0.8333, 0.5275], ["N", 0.0, 0.0, 0.5275], ["N", 0.1667, 0.3333, 0.5275], ["N", 0.3333, 0.6667, 0.5275], ["N", 0.3333, 0.1667, 0.5275], ["N", 0.5, 0.5, 0.5275], ["N", 0.6667, 0.8333, 0.5275], ["N", 0.5, 0.0, 0.5275], ["N", 0.6667, 0.3333, 0.5275], ["N", 0.8333, 0.6667, 0.5275], ["N", 0.8333, 0.1667, 0.5275], ["Ga", 0.0, 0.5, 0.4859], ["Ga", 0.1667, 0.8333, 0.4859], ["Ga", 0.0, 0.0, 0.4859], ["Ga", 0.1667, 0.3333, 0.4859], ["Ga", 0.3333, 0.6667, 0.4859], ["Ga", 0.3333, 0.1667, 0.4859], ["Ga", 0.5, 0.5, 0.4859], ["Ga", 0.6667, 0.8333, 0.4859], ["Ga", 0.5, 0.0, 0.4859], ["Ga", 0.6667, 0.3333, 0.4859], ["Ga", 0.8333, 0.6667, 0.4859], ["Ga", 0.8333, 0.1667, 0.4859], ["N", 0.1667, 0.6667, 0.4723], ["N", 0.3333, 1.0, 0.4723], ["N", 0.1667, 0.1667, 0.4723], ["N", 0.3333, 0.5, 0.4723], ["N", 0.5, 0.8333, 0.4723], ["N", 0.5, 0.3333, 0.4723], ["N", 0.6667, 0.6667, 0.4723], ["N", 0.8333, 1.0, 0.4723], ["N", 0.6667, 0.1667, 0.4723], ["N", 0.8333, 0.5, 0.4723], ["N", 0.0, 0.8333, 0.4723], ["N", 1.0, 0.3333, 0.4723], ["Ga", 0.1667, 0.6667, 0.4307], ["Ga", 0.3333, 1.0, 0.4307], ["Ga", 0.1667, 0.1667, 0.4307], ["Ga", 0.3333, 0.5, 0.4307], ["Ga", 0.5, 0.8333, 0.4307], ["Ga", 0.5, 0.3333, 0.4307], ["Ga", 0.6667, 0.6667, 0.4307], ["Ga", 0.8333, 1.0, 0.4307], ["Ga", 0.6667, 0.1667, 0.4307], ["Ga", 0.8333, 0.5, 0.4307], ["Ga", 0.0, 0.8333, 0.4307], ["Ga", 1.0, 0.3333, 0.4307], ["N", 0.0, 0.5, 0.4171], ["N", 0.1667, 0.8333, 0.4171], ["N", 0.0, 0.0, 0.4171], ["N", 0.1667, 0.3333, 0.4171], ["N", 0.3333, 0.6667, 0.4171], ["N", 0.3333, 0.1667, 0.4171], ["N", 0.5, 0.5, 0.4171], ["N", 0.6667, 0.8333, 0.4171], ["N", 0.5, 0.0, 0.4171], ["N", 0.6667, 0.3333, 0.4171], ["N", 0.8333, 0.6667, 0.4171], ["N", 0.8333, 0.1667, 0.4171], ["Ga", 0.0, 0.5, 0.3755], ["Ga", 0.1667, 0.8333, 0.3755], ["Ga", 0.0, 0.0, 0.3755], ["Ga", 0.1667, 0.3333, 0.3755], ["Ga", 0.3333, 0.6667, 0.3755], ["Ga", 0.3333, 0.1667, 0.3755], ["Ga", 0.5, 0.5, 0.3755], ["Ga", 0.6667, 0.8333, 0.3755], ["Ga", 0.5, 0.0, 0.3755], ["Ga", 0.6667, 0.3333, 0.3755], ["Ga", 0.8333, 0.6667, 0.3755], ["Ga", 0.8333, 0.1667, 0.3755], ["N", 0.1667, 0.6667, 0.3619], ["N", 0.3333, 1.0, 0.3619], ["N", 0.1667, 0.1667, 0.3619], ["N", 0.3333, 0.5, 0.3619], ["N", 0.5, 0.8333, 0.3619], ["N", 0.5, 0.3333, 0.3619], ["N", 0.6667, 0.6667, 0.3619], ["N", 0.8333, 1.0, 0.3619], ["N", 0.6667, 0.1667, 0.3619], ["N", 0.8333, 0.5, 0.3619], ["N", 0.0, 0.8333, 0.3619], ["N", 1.0, 0.3333, 0.3619], ["H", 0.3333, 1.0, 0.3402], ["H", 0.1667, 0.1667, 0.3402], ["H", 0.3333, 0.5, 0.3402], ["H", 0.5, 0.8333, 0.3402], ["H", 0.6667, 0.6667, 0.3402], ["H", 0.6667, 0.1667, 0.3402], ["H", 0.8333, 0.5, 0.3402], ["H", 0.0, 0.8333, 0.3402], ["H", 1.0, 0.3333, 0.3402], ["Ga", 0.9992, 0.4979, 0.0064], ["Ga", 0.1598, 0.8287, 0.9991], ["Ga", 0.0028, 0.0015, 0.001], ["Ga", 0.1741, 0.3333, 0.998], ["Ga", 0.3333, 0.6691, 0.9974], ["Ga", 0.3358, 0.162, 0.0011], ["Ga", 0.4986, 0.499, 0.0005], ["Ga", 0.6639, 0.8264, 0.002], ["Ga", 0.5055, 0.998, 0.9981], ["Ga", 0.6678, 0.3332, 0.9985], ["Ga", 0.8326, 0.6696, 0.0008], ["Ga", 0.8303, 0.1598, 0.9992], ["N", 0.1646, 0.6659, 0.0137], ["N", 0.3338, 0.9925, 0.0119], ["N", 0.1705, 0.1675, 0.0139], ["N", 0.3322, 0.5025, 0.0128], ["N", 0.4985, 0.8319, 0.0138], ["N", 0.5014, 0.3323, 0.0136], ["N", 0.6639, 0.6609, 0.0148], ["N", 0.8333, 0.9962, 0.014], ["N", 0.6677, 0.1664, 0.013], ["N", 0.8336, 0.5015, 0.0135], ["N", 0.0002, 0.8342, 0.0146], ["N", 0.0015, 0.3294, 0.0114], ["Ga", 0.1685, 0.6685, 0.0556], ["Ga", 0.3339, 0.9987, 0.0545], ["Ga", 0.1674, 0.1669, 0.0552], ["Ga", 0.3333, 0.5009, 0.0545], ["Ga", 0.4993, 0.8333, 0.055], ["Ga", 0.5005, 0.3336, 0.055], ["Ga", 0.666, 0.6658, 0.0558], ["Ga", 0.8334, 0.9992, 0.0554], ["Ga", 0.6663, 0.1663, 0.0546], ["Ga", 0.8317, 0.5001, 0.0557], ["Ga", 0.0004, 0.8337, 0.0555], ["Ga", 0.0004, 0.331, 0.0552], ["N", 0.0, 0.5, 0.0688], ["N", 0.1667, 0.8333, 0.0688], ["N", 0.0, 0.0, 0.0688], ["N", 0.1667, 0.3333, 0.0688], ["N", 0.3333, 0.6667, 0.0688], ["N", 0.3333, 0.1667, 0.0688], ["N", 0.5, 0.5, 0.0688], ["N", 0.6667, 0.8333, 0.0688], ["N", 0.5, 0.0, 0.0688], ["N", 0.6667, 0.3333, 0.0688], ["N", 0.8333, 0.6667, 0.0688], ["N", 0.8333, 0.1667, 0.0688], ["Ga", 0.0, 0.5, 0.1104], ["Ga", 0.1667, 0.8333, 0.1104], ["Ga", 0.0, 0.0, 0.1104], ["Ga", 0.1667, 0.3333, 0.1104], ["Ga", 0.3333, 0.6667, 0.1104], ["Ga", 0.3333, 0.1667, 0.1104], ["Ga", 0.5, 0.5, 0.1104], ["Ga", 0.6667, 0.8333, 0.1104], ["Ga", 0.5, 0.0, 0.1104], ["Ga", 0.6667, 0.3333, 0.1104], ["Ga", 0.8333, 0.6667, 0.1104], ["Ga", 0.8333, 0.1667, 0.1104], ["N", 0.1667, 0.6667, 0.124], ["N", 0.3333, 1.0, 0.124], ["N", 0.1667, 0.1667, 0.124], ["N", 0.3333, 0.5, 0.124], ["N", 0.5, 0.8333, 0.124], ["N", 0.5, 0.3333, 0.124], ["N", 0.6667, 0.6667, 0.124], ["N", 0.8333, 1.0, 0.124], ["N", 0.6667, 0.1667, 0.124], ["N", 0.8333, 0.5, 0.124], ["N", 0.0, 0.8333, 0.124], ["N", 1.0, 0.3333, 0.124], ["Ga", 0.1667, 0.6667, 0.1656], ["Ga", 0.3333, 1.0, 0.1656], ["Ga", 0.1667, 0.1667, 0.1656], ["Ga", 0.3333, 0.5, 0.1656], ["Ga", 0.5, 0.8333, 0.1656], ["Ga", 0.5, 0.3333, 0.1656], ["Ga", 0.6667, 0.6667, 0.1656], ["Ga", 0.8333, 1.0, 0.1656], ["Ga", 0.6667, 0.1667, 0.1656], ["Ga", 0.8333, 0.5, 0.1656], ["Ga", 0.0, 0.8333, 0.1656], ["Ga", 1.0, 0.3333, 0.1656], ["N", 0.0, 0.5, 0.1792], ["N", 0.1667, 0.8333, 0.1792], ["N", 0.0, 0.0, 0.1792], ["N", 0.1667, 0.3333, 0.1792], ["N", 0.3333, 0.6667, 0.1792], ["N", 0.3333, 0.1667, 0.1792], ["N", 0.5, 0.5, 0.1792], ["N", 0.6667, 0.8333, 0.1792], ["N", 0.5, 0.0, 0.1792], ["N", 0.6667, 0.3333, 0.1792], ["N", 0.8333, 0.6667, 0.1792], ["N", 0.8333, 0.1667, 0.1792], ["Ga", 0.0, 0.5, 0.2208], ["Ga", 0.1667, 0.8333, 0.2208], ["Ga", 0.0, 0.0, 0.2208], ["Ga", 0.1667, 0.3333, 0.2208], ["Ga", 0.3333, 0.6667, 0.2208], ["Ga", 0.3333, 0.1667, 0.2208], ["Ga", 0.5, 0.5, 0.2208], ["Ga", 0.6667, 0.8333, 0.2208], ["Ga", 0.5, 0.0, 0.2208], ["Ga", 0.6667, 0.3333, 0.2208], ["Ga", 0.8333, 0.6667, 0.2208], ["Ga", 0.8333, 0.1667, 0.2208], ["N", 0.1667, 0.6667, 0.2344], ["N", 0.3333, 1.0, 0.2344], ["N", 0.1667, 0.1667, 0.2344], ["N", 0.3333, 0.5, 0.2344], ["N", 0.5, 0.8333, 0.2344], ["N", 0.5, 0.3333, 0.2344], ["N", 0.6667, 0.6667, 0.2344], ["N", 0.8333, 1.0, 0.2344], ["N", 0.6667, 0.1667, 0.2344], ["N", 0.8333, 0.5, 0.2344], ["N", 0.0, 0.8333, 0.2344], ["N", 1.0, 0.3333, 0.2344], ["H", 0.3333, 1.0, 0.2561], ["H", 0.1667, 0.1667, 0.2561], ["H", 0.3333, 0.5, 0.2561], ["H", 0.5, 0.8333, 0.2561], ["H", 0.6667, 0.6667, 0.2561], ["H", 0.6667, 0.1667, 0.2561], ["H", 0.8333, 0.5, 0.2561], ["H", 0.0, 0.8333, 0.2561], ["H", 1.0, 0.3333, 0.2561], ["O", 0.9788, 0.4712, 0.6348], ["O", 0.8246, 0.1238, 0.9607], ["La", 0.4265, 0.6838, 0.7831], ["O", 0.9593, 0.5053, 0.7371], ["La", 0.4601, 0.302, 0.6751], ["O", 0.4658, 0.0708, 0.8945], ["Ta", 0.3239, 0.4331, 0.7289], ["O", 0.027, 0.0133, 0.9616], ["Ta", 0.2803, 0.9146, 0.8146], ["La", 0.0078, 0.171, 0.9257], ["La", 0.8872, 0.7753, 0.7945], ["Ta", 0.1844, 0.9836, 0.7383], ["O", 0.3614, 0.1649, 0.9613], ["O", 0.1229, 0.3201, 0.7215], ["O", 0.1244, 0.1932, 0.8583], ["O", 0.602, 0.3619, 0.8352], ["O", 0.7478, 0.7951, 0.7021], ["La", 0.5662, 0.0736, 0.7366], ["O", 0.975, 0.6049, 0.6862], ["O", 0.1986, 0.3177, 0.9592], ["O", 0.6207, 0.8948, 0.7483], ["O", 0.8108, 0.0275, 0.8504], ["O", 0.8273, 0.314, 0.68], ["O", 0.6944, 0.35, 0.9607], ["Ta", 0.2063, 0.4009, 0.8402], ["O", 0.8297, 0.8817, 0.6232], ["O", 0.1928, 0.5564, 0.6838], ["O", 0.6349, 0.8022, 0.9633], ["O", 0.2456, 0.8812, 0.8529], ["O", 0.3159, 0.4225, 0.7694], ["O", 0.5394, 0.1417, 0.6874], ["O", 0.5297, 0.0074, 0.6367], ["O", 0.6986, 0.5069, 0.681], ["O", 0.1686, 0.7964, 0.7193], ["La", 0.3136, 0.1302, 0.875], ["O", 0.4841, 0.4879, 0.9608], ["O", 0.2341, 0.2201, 0.9113], ["La", 0.9929, 0.7495, 0.8714], ["O", 0.4842, 0.5238, 0.6349], ["O", 0.0013, 0.4131, 0.8483], ["O", 0.2686, 0.5614, 0.8193], ["O", 0.2088, 0.4577, 0.8794], ["O", 0.347, 0.1517, 0.6392], ["O", 0.6086, 0.6451, 0.8067], ["Ta", 0.8059, 0.3944, 0.7656], ["O", 0.4417, 0.8611, 0.7064], ["Ta", 0.7936, 0.3903, 0.8426], ["Ta", 0.8452, 0.4832, 0.6586], ["O", 0.9927, 0.9128, 0.8384], ["O", 0.8575, 0.4742, 0.8798], ["Ta", 0.9731, 0.071, 0.8333], ["O", 0.9888, 0.8609, 0.7458], ["O", 0.3281, 0.1032, 0.8178], ["O", 0.832, 0.1604, 0.6362], ["O", 0.3078, 0.6961, 0.9607], ["O", 0.424, 0.8773, 0.8053], ["O", 0.8297, 0.917, 0.9244], ["La", 0.6422, 0.646, 0.9251], ["O", 0.1355, 0.6667, 0.8961], ["O", 0.3302, 0.4201, 0.685], ["Ta", 0.6761, 0.1307, 0.6624], ["O", 0.1901, 0.3819, 0.6359], ["O", 0.507, 0.7078, 0.6735], ["La", 0.0297, 0.3001, 0.6727], ["O", 0.3485, 0.0216, 0.7587], ["Ta", 0.5816, 0.8113, 0.712], ["La", 0.6827, 0.2779, 0.9187], ["Ta", 0.1322, 0.6135, 0.7176], ["La", 0.5913, 0.974, 0.8697], ["Ta", 0.6742, 0.9582, 0.9389], ["O", 0.7364, 0.0942, 0.9073], ["O", 0.1806, 0.1305, 0.7582], ["La", 0.7112, 0.7126, 0.6559], ["O", 0.5369, 0.9984, 0.9581], ["O", 0.4843, 0.6257, 0.7291], ["La", 0.0098, 0.2012, 0.7649], ["O", 0.2354, 0.0549, 0.7019], ["O", 0.9123, 0.0054, 0.7944], ["O", 0.6117, 0.2841, 0.7623], ["O", 0.8658, 0.7034, 0.9108], ["O", 0.3254, 0.6817, 0.6321], ["O", 0.4179, 0.3346, 0.7282], ["O", 0.5093, 0.3672, 0.9133], ["Ta", 0.3468, 0.5583, 0.6559], ["O", 0.533, 0.8333, 0.9117], ["O", 0.247, 0.601, 0.7441], ["Ta", 0.0497, 0.479, 0.8876], ["Ta", 0.9818, 0.8496, 0.939], ["O", 0.7878, 0.5622, 0.7642], ["La", 0.3025, 0.9215, 0.6676], ["Ta", 0.3627, 0.3092, 0.9412], ["O", 0.1145, 0.9287, 0.9072], ["Ta", 0.5992, 0.5387, 0.8387], ["O", 0.1139, 0.8031, 0.7957], ["O", 0.8307, 0.6134, 0.6325], ["O", 0.6739, 0.3143, 0.6381], ["O", 0.1202, 0.8204, 0.9597], ["O", 0.0786, 0.2648, 0.8116], ["O", 0.9655, 0.363, 0.9178], ["La", 0.4035, 0.269, 0.7816], ["O", 0.8068, 0.6003, 0.8345], ["O", 0.8549, 0.3969, 0.8031], ["O", 0.8317, 0.7069, 0.9629], ["O", 0.816, 0.2362, 0.7513], ["La", 0.3147, 0.8435, 0.9299], ["O", 0.6138, 0.6298, 0.8715], ["O", 0.151, 0.8364, 0.6348], ["La", 0.8452, 0.6617, 0.7199], ["O", 0.3856, 0.4077, 0.8361], ["O", 0.7016, 0.0164, 0.6884], ["O", 0.7039, 0.2111, 0.8534]]}, "structure_after_r2scan": {"lattice_angstrom": [[9.567, 5.524, 0.0], [-9.567, 5.524, 0.0], [0.0, 0.0, 47.054]], "sites_fractional": [["Ga", 0.0007, 0.4992, 0.5961], ["Ga", 0.1638, 0.8325, 0.5973], ["Ga", 0.9801, 0.9866, 0.596], ["Ga", 0.1669, 0.3361, 0.5966], ["Ga", 0.3325, 0.6707, 0.5933], ["Ga", 0.3298, 0.1597, 0.6011], ["Ga", 0.4953, 0.4999, 0.5958], ["Ga", 0.6865, 0.8443, 0.5934], ["Ga", 0.5024, 0.0002, 0.5972], ["Ga", 0.6645, 0.3308, 0.5979], ["Ga", 0.8367, 0.662, 0.5944], ["Ga", 0.8334, 0.1704, 0.5966], ["N", 0.1634, 0.667, 0.5819], ["N", 0.3351, 0.9992, 0.5838], ["N", 0.1603, 0.1603, 0.5865], ["N", 0.3319, 0.5008, 0.5816], ["N", 0.509, 0.8363, 0.5835], ["N", 0.496, 0.3312, 0.5849], ["N", 0.6668, 0.6646, 0.5829], ["N", 0.8362, 0.0139, 0.579], ["N", 0.6656, 0.1674, 0.5831], ["N", 0.831, 0.4929, 0.5819], ["N", 0.9981, 0.8318, 0.5819], ["N", 0.0009, 0.3336, 0.5827], ["Ga", 0.165, 0.6667, 0.5409], ["Ga", 0.3337, 0.0003, 0.5421], ["Ga", 0.1661, 0.1654, 0.5428], ["Ga", 0.333, 0.4997, 0.5406], ["Ga", 0.5018, 0.8349, 0.5412], ["Ga", 0.4994, 0.3322, 0.5424], ["Ga", 0.6665, 0.6657, 0.541], ["Ga", 0.8344, 0.0027, 0.5392], ["Ga", 0.6669, 0.1669, 0.5416], ["Ga", 0.8328, 0.4981, 0.541], ["Ga", 0.0004, 0.8334, 0.5409], ["Ga", 0.9999, 0.333, 0.5414], ["N", 0.0, 0.5, 0.5275], ["N", 0.1667, 0.8333, 0.5275], ["N", 0.0, 0.0, 0.5275], ["N", 0.1667, 0.3333, 0.5275], ["N", 0.3333, 0.6667, 0.5275], ["N", 0.3333, 0.1667, 0.5275], ["N", 0.5, 0.5, 0.5275], ["N", 0.6667, 0.8333, 0.5275], ["N", 0.5, 0.0, 0.5275], ["N", 0.6667, 0.3333, 0.5275], ["N", 0.8333, 0.6667, 0.5275], ["N", 0.8333, 0.1667, 0.5275], ["Ga", 0.0, 0.5, 0.4859], ["Ga", 0.1667, 0.8333, 0.4859], ["Ga", 0.0, 0.0, 0.4859], ["Ga", 0.1667, 0.3333, 0.4859], ["Ga", 0.3333, 0.6667, 0.4859], ["Ga", 0.3333, 0.1667, 0.4859], ["Ga", 0.5, 0.5, 0.4859], ["Ga", 0.6667, 0.8333, 0.4859], ["Ga", 0.5, 0.0, 0.4859], ["Ga", 0.6667, 0.3333, 0.4859], ["Ga", 0.8333, 0.6667, 0.4859], ["Ga", 0.8333, 0.1667, 0.4859], ["N", 0.1667, 0.6667, 0.4723], ["N", 0.3333, 1.0, 0.4723], ["N", 0.1667, 0.1667, 0.4723], ["N", 0.3333, 0.5, 0.4723], ["N", 0.5, 0.8333, 0.4723], ["N", 0.5, 0.3333, 0.4723], ["N", 0.6667, 0.6667, 0.4723], ["N", 0.8333, 1.0, 0.4723], ["N", 0.6667, 0.1667, 0.4723], ["N", 0.8333, 0.5, 0.4723], ["N", 0.0, 0.8333, 0.4723], ["N", 1.0, 0.3333, 0.4723], ["Ga", 0.1667, 0.6667, 0.4307], ["Ga", 0.3333, 1.0, 0.4307], ["Ga", 0.1667, 0.1667, 0.4307], ["Ga", 0.3333, 0.5, 0.4307], ["Ga", 0.5, 0.8333, 0.4307], ["Ga", 0.5, 0.3333, 0.4307], ["Ga", 0.6667, 0.6667, 0.4307], ["Ga", 0.8333, 1.0, 0.4307], ["Ga", 0.6667, 0.1667, 0.4307], ["Ga", 0.8333, 0.5, 0.4307], ["Ga", 0.0, 0.8333, 0.4307], ["Ga", 1.0, 0.3333, 0.4307], ["N", 0.0, 0.5, 0.4171], ["N", 0.1667, 0.8333, 0.4171], ["N", 0.0, 0.0, 0.4171], ["N", 0.1667, 0.3333, 0.4171], ["N", 0.3333, 0.6667, 0.4171], ["N", 0.3333, 0.1667, 0.4171], ["N", 0.5, 0.5, 0.4171], ["N", 0.6667, 0.8333, 0.4171], ["N", 0.5, 0.0, 0.4171], ["N", 0.6667, 0.3333, 0.4171], ["N", 0.8333, 0.6667, 0.4171], ["N", 0.8333, 0.1667, 0.4171], ["Ga", 0.0, 0.5, 0.3755], ["Ga", 0.1667, 0.8333, 0.3755], ["Ga", 0.0, 0.0, 0.3755], ["Ga", 0.1667, 0.3333, 0.3755], ["Ga", 0.3333, 0.6667, 0.3755], ["Ga", 0.3333, 0.1667, 0.3755], ["Ga", 0.5, 0.5, 0.3755], ["Ga", 0.6667, 0.8333, 0.3755], ["Ga", 0.5, 0.0, 0.3755], ["Ga", 0.6667, 0.3333, 0.3755], ["Ga", 0.8333, 0.6667, 0.3755], ["Ga", 0.8333, 0.1667, 0.3755], ["N", 0.1667, 0.6667, 0.3619], ["N", 0.3333, 1.0, 0.3619], ["N", 0.1667, 0.1667, 0.3619], ["N", 0.3333, 0.5, 0.3619], ["N", 0.5, 0.8333, 0.3619], ["N", 0.5, 0.3333, 0.3619], ["N", 0.6667, 0.6667, 0.3619], ["N", 0.8333, 1.0, 0.3619], ["N", 0.6667, 0.1667, 0.3619], ["N", 0.8333, 0.5, 0.3619], ["N", 0.0, 0.8333, 0.3619], ["N", 1.0, 0.3333, 0.3619], ["H", 0.3333, 1.0, 0.3402], ["H", 0.1667, 0.1667, 0.3402], ["H", 0.3333, 0.5, 0.3402], ["H", 0.5, 0.8333, 0.3402], ["H", 0.6667, 0.6667, 0.3402], ["H", 0.6667, 0.1667, 0.3402], ["H", 0.8333, 0.5, 0.3402], ["H", 0.0, 0.8333, 0.3402], ["H", 1.0, 0.3333, 0.3402], ["Ga", 0.9995, 0.4997, 0.006], ["Ga", 0.1589, 0.829, 0.9991], ["Ga", 0.0031, 0.0032, 0.0008], ["Ga", 0.1749, 0.3351, 0.998], ["Ga", 0.3336, 0.6731, 0.9972], ["Ga", 0.3363, 0.1639, 0.001], ["Ga", 0.4991, 0.501, 0.0001], ["Ga", 0.6644, 0.8285, 0.0018], ["Ga", 0.5059, 0.9997, 0.9984], ["Ga", 0.6684, 0.3343, 0.9985], ["Ga", 0.8327, 0.6709, 0.0005], ["Ga", 0.8311, 0.1616, 0.9993], ["N", 0.1644, 0.6671, 0.014], ["N", 0.3338, 0.9943, 0.012], ["N", 0.1714, 0.1693, 0.0139], ["N", 0.3329, 0.5051, 0.0126], ["N", 0.4997, 0.834, 0.0141], ["N", 0.5018, 0.3341, 0.0135], ["N", 0.6642, 0.6628, 0.0146], ["N", 0.8338, 0.9976, 0.0141], ["N", 0.6685, 0.168, 0.0133], ["N", 0.834, 0.503, 0.0137], ["N", 0.9998, 0.8357, 0.0147], ["N", 0.0025, 0.3313, 0.0116], ["Ga", 0.1683, 0.6686, 0.0555], ["Ga", 0.3338, 0.9988, 0.0543], ["Ga", 0.1674, 0.1671, 0.0551], ["Ga", 0.3333, 0.5014, 0.0542], ["Ga", 0.4995, 0.8336, 0.0549], ["Ga", 0.5006, 0.3339, 0.0548], ["Ga", 0.666, 0.666, 0.0555], ["Ga", 0.8334, 0.9992, 0.0552], ["Ga", 0.6663, 0.1665, 0.0546], ["Ga", 0.8317, 0.5005, 0.0555], ["Ga", 0.0001, 0.8338, 0.0553], ["Ga", 0.0006, 0.3313, 0.055], ["N", 0.0, 0.5, 0.0688], ["N", 0.1667, 0.8333, 0.0688], ["N", 0.0, 0.0, 0.0688], ["N", 0.1667, 0.3333, 0.0688], ["N", 0.3333, 0.6667, 0.0688], ["N", 0.3333, 0.1667, 0.0688], ["N", 0.5, 0.5, 0.0688], ["N", 0.6667, 0.8333, 0.0688], ["N", 0.5, 0.0, 0.0688], ["N", 0.6667, 0.3333, 0.0688], ["N", 0.8333, 0.6667, 0.0688], ["N", 0.8333, 0.1667, 0.0688], ["Ga", 0.0, 0.5, 0.1104], ["Ga", 0.1667, 0.8333, 0.1104], ["Ga", 0.0, 0.0, 0.1104], ["Ga", 0.1667, 0.3333, 0.1104], ["Ga", 0.3333, 0.6667, 0.1104], ["Ga", 0.3333, 0.1667, 0.1104], ["Ga", 0.5, 0.5, 0.1104], ["Ga", 0.6667, 0.8333, 0.1104], ["Ga", 0.5, 0.0, 0.1104], ["Ga", 0.6667, 0.3333, 0.1104], ["Ga", 0.8333, 0.6667, 0.1104], ["Ga", 0.8333, 0.1667, 0.1104], ["N", 0.1667, 0.6667, 0.124], ["N", 0.3333, 1.0, 0.124], ["N", 0.1667, 0.1667, 0.124], ["N", 0.3333, 0.5, 0.124], ["N", 0.5, 0.8333, 0.124], ["N", 0.5, 0.3333, 0.124], ["N", 0.6667, 0.6667, 0.124], ["N", 0.8333, 1.0, 0.124], ["N", 0.6667, 0.1667, 0.124], ["N", 0.8333, 0.5, 0.124], ["N", 0.0, 0.8333, 0.124], ["N", 1.0, 0.3333, 0.124], ["Ga", 0.1667, 0.6667, 0.1656], ["Ga", 0.3333, 1.0, 0.1656], ["Ga", 0.1667, 0.1667, 0.1656], ["Ga", 0.3333, 0.5, 0.1656], ["Ga", 0.5, 0.8333, 0.1656], ["Ga", 0.5, 0.3333, 0.1656], ["Ga", 0.6667, 0.6667, 0.1656], ["Ga", 0.8333, 1.0, 0.1656], ["Ga", 0.6667, 0.1667, 0.1656], ["Ga", 0.8333, 0.5, 0.1656], ["Ga", 0.0, 0.8333, 0.1656], ["Ga", 1.0, 0.3333, 0.1656], ["N", 0.0, 0.5, 0.1792], ["N", 0.1667, 0.8333, 0.1792], ["N", 0.0, 0.0, 0.1792], ["N", 0.1667, 0.3333, 0.1792], ["N", 0.3333, 0.6667, 0.1792], ["N", 0.3333, 0.1667, 0.1792], ["N", 0.5, 0.5, 0.1792], ["N", 0.6667, 0.8333, 0.1792], ["N", 0.5, 0.0, 0.1792], ["N", 0.6667, 0.3333, 0.1792], ["N", 0.8333, 0.6667, 0.1792], ["N", 0.8333, 0.1667, 0.1792], ["Ga", 0.0, 0.5, 0.2208], ["Ga", 0.1667, 0.8333, 0.2208], ["Ga", 0.0, 0.0, 0.2208], ["Ga", 0.1667, 0.3333, 0.2208], ["Ga", 0.3333, 0.6667, 0.2208], ["Ga", 0.3333, 0.1667, 0.2208], ["Ga", 0.5, 0.5, 0.2208], ["Ga", 0.6667, 0.8333, 0.2208], ["Ga", 0.5, 0.0, 0.2208], ["Ga", 0.6667, 0.3333, 0.2208], ["Ga", 0.8333, 0.6667, 0.2208], ["Ga", 0.8333, 0.1667, 0.2208], ["N", 0.1667, 0.6667, 0.2344], ["N", 0.3333, 1.0, 0.2344], ["N", 0.1667, 0.1667, 0.2344], ["N", 0.3333, 0.5, 0.2344], ["N", 0.5, 0.8333, 0.2344], ["N", 0.5, 0.3333, 0.2344], ["N", 0.6667, 0.6667, 0.2344], ["N", 0.8333, 1.0, 0.2344], ["N", 0.6667, 0.1667, 0.2344], ["N", 0.8333, 0.5, 0.2344], ["N", 0.0, 0.8333, 0.2344], ["N", 1.0, 0.3333, 0.2344], ["H", 0.3333, 1.0, 0.2561], ["H", 0.1667, 0.1667, 0.2561], ["H", 0.3333, 0.5, 0.2561], ["H", 0.5, 0.8333, 0.2561], ["H", 0.6667, 0.6667, 0.2561], ["H", 0.6667, 0.1667, 0.2561], ["H", 0.8333, 0.5, 0.2561], ["H", 0.0, 0.8333, 0.2561], ["H", 1.0, 0.3333, 0.2561], ["O", 0.9759, 0.4735, 0.6349], ["O", 0.8284, 0.1282, 0.9612], ["La", 0.4236, 0.6856, 0.7827], ["O", 0.9501, 0.5001, 0.7374], ["La", 0.4589, 0.3097, 0.6753], ["O", 0.473, 0.0881, 0.8944], ["Ta", 0.3114, 0.437, 0.7279], ["O", 0.0266, 0.0165, 0.9618], ["Ta", 0.2888, 0.9341, 0.8116], ["La", 0.0092, 0.1756, 0.9245], ["La", 0.8799, 0.7801, 0.795], ["Ta", 0.1755, 0.9739, 0.7412], ["O", 0.3628, 0.1696, 0.9615], ["O", 0.1089, 0.319, 0.7206], ["O", 0.1221, 0.1961, 0.8586], ["O", 0.5987, 0.3712, 0.848], ["O", 0.7408, 0.7968, 0.7021], ["La", 0.5623, 0.0763, 0.7371], ["O", 0.9722, 0.6049, 0.6863], ["O", 0.2006, 0.3204, 0.9593], ["O", 0.6116, 0.8938, 0.7482], ["O", 0.8068, 0.0283, 0.8528], ["O", 0.822, 0.3158, 0.68], ["O", 0.6987, 0.3521, 0.961], ["Ta", 0.1961, 0.4026, 0.8409], ["O", 0.8302, 0.8856, 0.6239], ["O", 0.191, 0.5585, 0.6834], ["O", 0.6355, 0.8082, 0.9634], ["O", 0.2492, 0.8967, 0.8497], ["O", 0.2947, 0.4149, 0.7683], ["O", 0.5347, 0.1463, 0.6876], ["O", 0.5234, 0.0097, 0.6371], ["O", 0.697, 0.5112, 0.6811], ["O", 0.1535, 0.7876, 0.723], ["La", 0.3501, 0.1812, 0.8713], ["O", 0.4854, 0.4915, 0.9607], ["O", 0.2371, 0.2224, 0.911], ["La", 0.0062, 0.765, 0.8717], ["O", 0.4803, 0.5223, 0.6355], ["O", 0.0164, 0.4257, 0.8492], ["O", 0.2753, 0.5628, 0.8196], ["O", 0.2159, 0.4624, 0.8808], ["O", 0.34, 0.1549, 0.6399], ["O", 0.597, 0.64, 0.8068], ["Ta", 0.8005, 0.3968, 0.7663], ["O", 0.4339, 0.8637, 0.7062], ["Ta", 0.7923, 0.4043, 0.8446], ["Ta", 0.8417, 0.4857, 0.6584], ["O", 0.987, 0.9154, 0.8384], ["O", 0.8755, 0.4921, 0.8803], ["Ta", 0.9661, 0.0733, 0.834], ["O", 0.9749, 0.8662, 0.7459], ["O", 0.3538, 0.127, 0.8171], ["O", 0.8261, 0.1593, 0.6365], ["O", 0.3078, 0.7107, 0.9614], ["O", 0.4226, 0.8804, 0.8043], ["O", 0.8307, 0.9227, 0.925], ["La", 0.6393, 0.6542, 0.9244], ["O", 0.1506, 0.6815, 0.8964], ["O", 0.3171, 0.415, 0.6844], ["Ta", 0.6704, 0.1336, 0.6627], ["O", 0.1855, 0.3819, 0.6353], ["O", 0.4985, 0.7044, 0.674], ["La", 0.0227, 0.2967, 0.672], ["O", 0.3486, 0.0244, 0.7609], ["Ta", 0.5741, 0.8125, 0.7117], ["La", 0.6917, 0.2912, 0.9179], ["Ta", 0.1217, 0.6082, 0.7174], ["La", 0.5883, 0.9849, 0.87], ["Ta", 0.6751, 0.9664, 0.9391], ["O", 0.7414, 0.1046, 0.9083], ["O", 0.1745, 0.1259, 0.7599], ["La", 0.7047, 0.7144, 0.6558], ["O", 0.5397, 0.0055, 0.9589], ["O", 0.4747, 0.6277, 0.7293], ["La", 0.005, 0.201, 0.7651], ["O", 0.2305, 0.045, 0.7051], ["O", 0.8997, 0.0063, 0.7955], ["O", 0.608, 0.2918, 0.7607], ["O", 0.8616, 0.7104, 0.9099], ["O", 0.3229, 0.6832, 0.6319], ["O", 0.4101, 0.3416, 0.7276], ["O", 0.5115, 0.3757, 0.9129], ["Ta", 0.3388, 0.5572, 0.6558], ["O", 0.5329, 0.845, 0.912], ["O", 0.2374, 0.5946, 0.7435], ["Ta", 0.0625, 0.4921, 0.8886], ["Ta", 0.9778, 0.8515, 0.9391], ["O", 0.7878, 0.569, 0.7648], ["La", 0.2998, 0.9265, 0.6687], ["Ta", 0.3631, 0.312, 0.9409], ["O", 0.116, 0.9252, 0.9092], ["Ta", 0.5906, 0.5459, 0.841], ["O", 0.1191, 0.8337, 0.7922], ["O", 0.8282, 0.6171, 0.6327], ["O", 0.671, 0.3168, 0.6382], ["O", 0.1156, 0.8209, 0.9606], ["O", 0.0694, 0.2656, 0.8124], ["O", 0.9751, 0.3734, 0.9185], ["La", 0.3985, 0.2769, 0.7788], ["O", 0.7983, 0.6028, 0.8354], ["O", 0.8424, 0.403, 0.8047], ["O", 0.8289, 0.7047, 0.9627], ["O", 0.8084, 0.2336, 0.7545], ["La", 0.3142, 0.8612, 0.9301], ["O", 0.6032, 0.6482, 0.8716], ["O", 0.1515, 0.8378, 0.6351], ["La", 0.8448, 0.6651, 0.7202], ["O", 0.3829, 0.407, 0.8393], ["O", 0.6943, 0.0192, 0.6889], ["O", 0.7149, 0.2247, 0.8552]]}, "definitions": "The barrier for holes is the channel's valence edge less the insulator's, and that for electrons is the insulator's conduction edge less the channel's. By our own rule, the glass's valence edge passes over one filled level for every 20 anions, which in oxides usually puts it 0.2 to 0.7 eV under the highest, and with nitrogen can put it further. Its conduction edge passes over up to as many empty levels that are spread over fewer than ten atoms.", "run_times": ["r²SCAN and HSE06 on the channel's crystal (4 atoms): 11 s on 16 vCPUs (Intel Xeon).", "melt, quench and vibrations of the glass with PET-MAD, 6 runs (96 atoms): 707 to 2,110 s each on 4 vCPUs (AMD EPYC, Intel Xeon).", "r²SCAN relaxation of the glass in the DFT code, 6 runs (96 atoms): 249 to 568 s each on 16 vCPUs (AMD EPYC).", "levels of the glass in the DFT code, once with HSE06 and twice with dielectric-dependent PBE0, 6 runs (96 atoms): 239 to 573 s each on 16 vCPUs (AMD EPYC, Intel Xeon).", "melt and quench of the insulator on the channel with PET-MAD, 10 runs (279 atoms): 656 to 1,798 s each on 16 vCPUs (AMD EPYC, Intel Xeon).", "r²SCAN relaxation of the stack in the DFT code, 10 runs (369 atoms): 472 to 1,297 s each on 16 vCPUs (AMD EPYC, Intel Xeon)."]}